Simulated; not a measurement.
{"formula": "TiCr2", "space_group": "P6_3/mmc", "property": "the elastic constants, and the bulk, shear and Young's moduli", "method": {"name": "small strains, starting from the crystal as relaxed in LDA", "program": "our DFT code", "run_in": "LDA", "as_run": ["Our DFT code strained the relaxed crystal, in LDA."], "in_general": "The cell is strained slightly along each independent direction, its atoms are relaxed, and the elastic constants are read from the stresses, in the ground state's own method and magnetic order. The moduli are Hill's means for a dense polycrystal at 0 K. They say how a perfect crystal gives at first, and nothing of when it yields or breaks. Our DFT code, VASP or ABINIT gives the forces and stresses, and our own scripts fit the constants to them. Outside our DFT code they also relax the atoms, and they correct VASP's stress for its cutoff."}, "notes": ["Our DFT code strained the relaxed crystal, in LDA."], "structure": {"cell": {"a": 4.782, "c": 7.641}, "sites": [["Ti", "4f", "1/3", "2/3", 0.0604], ["Cr", "2a", 0, 0, 0], ["Cr", "6h", 0.8301, 0.6602, 0.25]], "relaxed_in": "LDA", "starting_structure": "a measured one from the Crystallography Open Database"}, "values": {"bulk_modulus_in_GPa": 228, "shear_modulus_in_GPa": 73, "Young's_modulus_in_GPa": 199}, "notes_on_the_results": {"notes": ["Elastic constants in GPa (atoms relaxed under strains of about 2%, x along a and y in the plane of a and b): C₁₁ = 351, C₁₂ = 166, C₁₃ = 173, C₃₃ = 323, C₄₄ = 56.3.", "A polycrystal, by Hill's mean: bulk modulus 228 GPa, shear modulus 73.4 GPa, Young's modulus 199 GPa, Poisson's ratio 0.35."]}, "run_times": {"this_calculation": ["Our DFT code, LDA relaxation in a fixed cell for the elastic constants, 4 runs (12 atoms, 1,764 k-points): from 8 s (2 steps) to 68 s (4 steps) on 16 vCPUs (AMD EPYC), summing to 2.4 min."]}}